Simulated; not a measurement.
{"formula": "AuGeTe", "space_group": "P1", "property": "Mössbauer parameters", "of": {"nucleus": "197Au"}, "method": {"name": "r²SCAN+rVV10", "program": "dft", "known_error": "Those of linear gold(I) were 11 to 38% too small, and those of square-planar gold(III) up to 1.9 mm/s off, most of all where the measured one is near zero."}, "notes": ["Spin–orbit coupling is left out, which can move the gradients at and beside Au and Te. In our tests it moved some heavy elements' by next to nothing, and Bi's in Bi₂Se₃ by over half."], "caution": "The crystal's structure or ground state is in some doubt; see the notes after the results.", "values": {"sites": {"Au1": {"isomer_shift_mm_per_s": null, "quadrupole_splitting_mm_per_s": 2.34, "Vzz_1e21_V_per_m2": 20.8, "asymmetry": 0.62, "Vzz_axis": "at 74° to its shortest bond (to Ge)"}, "Au2": {"isomer_shift_mm_per_s": null, "quadrupole_splitting_mm_per_s": 3.08, "Vzz_1e21_V_per_m2": 28.5, "asymmetry": 0.32, "Vzz_axis": "at 59° to its shortest bond (to Ge)"}}}, "structure": {"cell": {"a": 4.436, "b": 5.6, "c": 6.716, "alpha": 103.23, "beta": 93.09, "gamma": 98.3}, "sites": [["Au", "1a", 0, 0, 0], ["Au", "1a", 0.3563, 0.3625, 0.5356], ["Ge", "1a", 0.0511, 0.4147, 0.2321], ["Ge", "1a", 0.6743, 0.6727, 0.3868], ["Te", "1a", 0.4065, 0.697, 0.0201], ["Te", "1a", 0.8259, 0.1169, 0.6435]], "relaxed_in": "r²SCAN+rVV10", "starting_structure": "a calculated one from the Alexandria database"}, "ground_state": {"method": "r²SCAN+rVV10", "program": "dft", "energy_above_hull_meV_per_atom": 115, "magnetic_order": "none"}, "notes_on_the_results": {"notes": ["The parameters are for atoms at rest. Velocities are for the γ ray of 77.3 keV. The splitting has the sign of eQVzz, for the ground level's tabulated quadrupole moment Q of +547 mb (Stone, IAEA, INDC(NDS)-0833, 2021). A site's number counts its element's sites in the structure's order.", "At Au1 the isomer shift comes out as +1.25 mm/s.", "At Au2 the isomer shift comes out as +2.28 mm/s.", "By Löwdin's projections in the DFT code, Au1's d orbitals hold 9.73 electrons, and dxy + dx²−y² − (dxz + dyz)/2 − dz² is −0.05, with z along the axis of Vzz; Au2's d orbitals hold 9.63 electrons, and dxy + dx²−y² − (dxz + dyz)/2 − dz² is −0.12, with z along the axis of Vzz. These counts move charge from anions to cations, so they compare only between sites with like neighbours, and to about 0.03 electron. A positive imbalance makes Vzz more positive, but uneven p orbitals, which aren't counted, often outweigh it.", "The isomer shift is against a source in Pt, from the density at the nucleus by a straight line that is fitted to the measured shifts of 12 sites. It misses those by nearly a fifth of their range, so the shift isn't given as a value.", "The remaining notes are on the crystal's structure and ground state.", "Another structure of this formula, one from Alexandria in space group Pmn2_1, lies 77 meV per atom below the crystal.", "The ground state's bands, in r²SCAN+rVV10, touch or overlap only slightly, and that functional can close a real gap."]}, "run_times": {"this_property": ["r²SCAN+rVV10 single point with electric field gradients (6 atoms, 2,717 k-points): 74 s on 16 vCPUs (Intel Xeon).", "r²SCAN+rVV10 single point with electric field gradients on a coarser k-mesh as a check (6 atoms, 1,280 k-points): 70 s on 16 vCPUs (Intel Xeon).", "r²SCAN+rVV10 single point (6 atoms, 594 k-points): 31 s on 16 vCPUs (Intel Xeon).", "Together these used 47 vCPU-minutes."]}}